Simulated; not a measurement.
{"formula": "Ba2AuIn", "space_group": "P2_1/m", "property": "orbital make-up of the electronic states", "method": {"name": "r²SCAN, with Löwdin's projections of the states", "program": "our DFT code", "known_error": "In our tests on 61 crystals, our DFT code and VASP agreed within 0.05 eV on a centre and 1 point on a share nine times in ten, but another choice of orbitals often changes a share by 10 to 60% of itself, and typically moves a centre by 0.1 eV, or by 0.3 for an early metal's d and 0.7 for a metal's p."}, "notes": ["Our DFT code projects the states on free atoms' orbitals, made orthogonal by Löwdin's method, and our own script averages over energy, so counts and shares are approximate.", "A shell's centre is the mean energy of the middle 80% of its filled states, over all its element's atoms, and its marks are the means around their 10% and 90% points. Its count includes its share of the bonds, so a formally empty shell has one too.", "Energies are from the Fermi level, and states are counted down to −12 eV, or −17 for Ba 5p, In 5s and In 5p. A shell may have gaps between its marks, so its centre is a mean and needn't be a level. Weight in a distant band can pull a mark far out, and the centre too.", "Densities of states are of both spins, and are converged to about 5%, except beside narrow peaks and in dips. Those at the Fermi level are averaged over about 0.1 eV, so beside a steep edge they take in its tail.", "The rest of the states lies in shells that aren't named, such as most elements' outer s, or in no orbital, as between the atoms. Most metals' empty p shells aren't projected on, so their neighbours' counts and shares take in part of that weight.", "The empty d shell of Ba is projected on for the shares, and not for the counts.", "The d shell of Ba is wide enough to take in part of the neighbours' states, so its weight at the Fermi level can be too high.", "These states are calculated without spin–orbit coupling, which would split Au 5d, Ba 5p and In 5p."], "structure": {"cell": {"a": 6.37, "b": 5.079, "c": 9.548, "beta": 103.32}, "sites": [["Ba", "2e", 0.2148, 0.25, 0.4396], ["Ba", "2e", 0.7219, 0.25, 0.9195], ["Au", "2e", 0.1677, 0.25, 0.7826], ["In", "2e", 0.6663, 0.25, 0.2722]], "relaxed_in": "r²SCAN", "starting_structure": "a calculated one from the Alexandria database"}, "values": {"filled_shells": {"Ba 5p": {"electrons_per_atom": 6.0, "centre_eV": -14.39, "lower_mark_eV": -14.7, "upper_mark_eV": -14.2}, "Au 5d": {"electrons_per_atom": 9.8, "centre_eV": -4.56, "lower_mark_eV": -4.9, "upper_mark_eV": -4.2}, "In 5s": {"electrons_per_atom": 1.6, "centre_eV": -5.27, "lower_mark_eV": -6.5, "upper_mark_eV": -2.5}, "In 5p": {"electrons_per_atom": 3.2, "centre_eV": -1.35, "lower_mark_eV": -5.7, "upper_mark_eV": -0.3}}, "states_at_the_fermi_level_per_eV_per_atom": 0.34, "mean_states_per_eV_per_atom_in_ranges_from_the_fermi_level": {"−1.5 to 0 eV": 0.63, "−0.3 to 0 eV": 0.51, "0 to 0.3 eV": 0.86, "0 to 1.5 eV": 0.99}, "shares_at_the_fermi_level_percent": {"Ba 5d": 55, "In 5p": 27, "Au 5d": 2, "In 5s": 1, "the rest": 14}, "states_at_the_fermi_level_per_eV_per_atom_of_its_element": {"Ba 5d": 0.37, "Au 5d": 0.026, "In 5s": 0.02, "In 5p": 0.37}}, "ground_state": {"method": "r²SCAN", "program": "our DFT code", "energy_above_hull_meV_per_atom": 61, "magnetic_order": "none"}, "notes_on_the_results": {"notes": ["Within 1.5 eV of the Fermi level the density of states, per eV and atom and averaged over about 0.1 eV, is highest (1.30) at +1.15 eV. Within 1.5 eV of the Fermi level it is lowest (0.26) at the lower end of that range."]}, "run_times": {"this_property": ["Our DFT code, r²SCAN single point with density of states, 2 runs (8 atoms, 168 k-points, 1,001-point k-mesh for the density of states): 55 to 75 s each on 16 vCPUs (Intel Xeon).", "Of these, the runs added for the analysis of the shells (methods run: r²SCAN) used 15 vCPU-minutes.", "Of these, the runs added for the analysis of the Fermi level (methods run: r²SCAN) used 20 vCPU-minutes.", "A calculation may also rest on runs that weren't added for it."]}}